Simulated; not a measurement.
{"formula": "Mg2GaSbN4", "space_group": "Pmn2_1", "property": "Seebeck coefficient against doping and temperature", "of": {"carriers": "electrons"}, "method": {"name": "Boltzmann equation at a constant relaxation time, on r²SCAN's bands with spin–orbit coupling", "program": "The DFT code and BoltzTraP2 26.3.1"}, "notes": ["BoltzTraP2 interpolated the bands from 197 k-points that symmetry leaves distinct, and misses further points near the edges by about 1 meV.", "Each mass is that of one parabolic band with as many electrons and the same conductivity or Seebeck coefficient.", "The values without an axis are for grains of all orientations side by side.", "While one sign of carrier conducts, the coefficient depends on how the relaxation time changes with energy, and not on its length. The second set of values has scattering in proportion to the density of states, which in doped crystals missed measurements by more, nearly always falling short, and sometimes had the wrong sign.", "The highest power factor is sought among the dopings of 10¹⁷ to 10²¹ per cm³ that give the coefficient the carriers' own sign, and leave the Fermi level within 0.5 eV of the gap.", "Doping only moves the Fermi level in the static crystal's bands, which is crude at 10²¹ per cm³. Phonon drag and polarons are left out, and whether the crystal can be so doped or so heated isn't calculated.", "The remaining notes are on the crystal's structure and ground state.", "The gap in r²SCAN is typically 20 to 30% too narrow, by our tests."], "caution": "Some of these results are doubtful; see the notes after them.", "structure": {"cell": {"a": 6.55, "b": 5.872, "c": 5.34}, "sites": [["Mg", "4b", 0.2497, 0.1658, 0], ["Ga", "2a", 0, 0.3377, 0.4949], ["Sb", "2a", 0, 0.6579, 0.9945], ["N", "2a", 0, 0.3436, 0.1298], ["N", "2a", 0, 0.6499, 0.6212], ["N", "4b", 0.2482, 0.1757, 0.6063]], "relaxed_in": "r²SCAN", "starting_structure": "a calculated one from the Alexandria database"}, "values": {"net_doping_per_cm3": [1e+18, 1e+19, 1e+20, 1e+21], "seebeck_coefficient_microvolt_per_K": {"300 K": [-288, -117, -31, null], "600 K": [-379, -192, -62, null], "900 K": [-434, -243, -91, null]}, "seebeck_coefficient_with_scattering_by_density_of_states_microvolt_per_K": {"300 K": [-238, -80, -13, null], "600 K": [-325, -142, -28, null], "900 K": [-377, -187, -45, null]}, "seebeck_coefficient_by_axis_microvolt_per_K": {"a": {"300 K": [-288, -117, -32, null], "600 K": [-380, -192, -63, null], "900 K": [-436, -244, -92, null]}, "b": {"300 K": [-288, -117, -31, null], "600 K": [-379, -192, -62, null], "900 K": [-434, -242, -90, null]}, "c": {"300 K": [-287, -117, -31, null], "600 K": [-378, -191, -61, null], "900 K": [-433, -242, -90, null]}}, "conductivity_over_relaxation_time_1e18_per_ohm_m_s": {"300 K": [0.14, 1.3, 10, null], "600 K": [0.13, 1.2, 10, null], "900 K": [0.12, 1.2, 10, null]}, "conductivity_over_relaxation_time_by_axis_1e18_per_ohm_m_s": {"a": {"300 K": [0.16, 1.5, 12, null], "600 K": [0.15, 1.4, 12, null], "900 K": [0.14, 1.4, 12, null]}, "b": {"300 K": [0.12, 1.2, 9.3, null], "600 K": [0.11, 1.1, 9.1, null], "900 K": [0.11, 1.0, 8.9, null]}, "c": {"300 K": [0.13, 1.2, 9.9, null], "600 K": [0.12, 1.2, 9.7, null], "900 K": [0.11, 1.1, 9.4, null]}}, "fermi_level_above_the_conduction_band_bottom_eV": {"300 K": [-0.02, 0.07, 0.34, null], "600 K": [-0.1, 0.05, 0.33, null], "900 K": [-0.2, 0.0, 0.31, null]}, "conductivity_mass_in_electron_masses": {"300 K": [0.21, 0.22, 0.27, null], "600 K": [0.22, 0.23, 0.27, null], "900 K": [0.23, 0.24, 0.28, null]}, "seebeck_mass_in_electron_masses": {"300 K": [0.2, 0.2, 0.22, null], "600 K": [0.2, 0.21, 0.23, null], "900 K": [0.21, 0.21, 0.23, null]}, "highest_power_factor_over_relaxation_time_1e10_W_per_m_K2_s": {"300 K": 1.8, "600 K": 4.9, "900 K": 8.9}, "doping_at_that_power_factor_per_cm3": {"300 K": 7e+18, "600 K": 2e+19, "900 K": 4e+19}, "seebeck_coefficient_at_that_power_factor_microvolt_per_K": {"300 K": -136, "600 K": -136, "900 K": -135}, "gap_of_these_bands_eV": 1.86}, "ground_state": {"method": "r²SCAN", "program": "dft", "energy_above_hull_meV_per_atom": 3, "magnetic_order": "none"}, "notes_on_the_results": {"notes": ["The bands have a gap of 1.86 eV, against a gap of 1.86 eV without spin–orbit coupling.", "Within 0.3 eV of their bottom, the conduction bands have minima at Γ (one valley).", "A null Seebeck coefficient at one doping is where the Fermi level would lie over 0.5 eV beyond the gap, which wasn't calculated."], "on_the_method": {"known_error": "In our only tests with gaps over 1 eV in r²SCAN, on three oxides and TiCoSb, whose gaps reach 2.2 eV, it fell short of all 14 measured coefficients, typically by a third."}}, "run_times": {"this_property": ["r²SCAN+SOC single point with band energies, 4 runs (16 atoms, 48 k-points): from 16 s (bands at 4 k-points) to 55 s (bands at 109 k-points) on 16 vCPUs (AMD EPYC), summing to 2.4 min.", "BoltzTraP2, band interpolation and Boltzmann transport (16 atoms, 18 bands, 197 irreducible k-points): 13 s on 4 vCPUs (AMD EPYC).", "BoltzTraP2, band interpolation and search for valleys (16 atoms, 18 bands, 197 irreducible k-points): 9 s on 4 vCPUs (AMD EPYC).", "Together these used 40 vCPU-minutes."]}}